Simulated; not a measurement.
{"step": "MoOF4* → MoF4* + O*", "covered_by": "O*, 9 in the cell, or 8.0 a nm²", "face": "Mo(110)", "about": "Part of a network of reactions for the thermal atomic layer deposition of Mo on itself. The slab was cut from the crystal at rev-vdW-DF2's lattice (a = 3.149 Å), and is 6.7 Å thick, with its lowest 50% of atoms held. In rev-vdW-DF2's tests of this slab with Cl, CO and an adatom, a finer k-mesh than the energies' moved an energy of adsorption by up to 0.03 eV (1.5%), a wider cell (where the site was the same) by 0.02 eV (0.8%), and more held layers by 0.02 eV (0.9%), where the percentages are of those energies' mean size. ", "method": "Plane-wave PAW DFT in our DFT code. rev-vdW-DF2 made the structures and vibrations, from starts that learned potentials proposed, and r²SCAN+rVV10, optB88-vdW and RPBE are single points on those structures. optB88-vdW is close kin to rev-vdW-DF2, so their agreement shows little. RPBE has no dispersion, so it binds large fragments too weakly, to the slab and to each other. A star marks what is adsorbed. Energies are electronic, with no zero-point energy unless they say so. PET-MAD ran with D3 dispersion. The slab is Mo64, with its lowest 32 atoms held, in a cell of 1.12 nm² by 22.5 Å, with a dipole correction. Its k-mesh is 2×2 shifted for structures and 3×3 for energies, which are extrapolated from a Gaussian smearing of 0.2 eV. Each energy had a search for lower electronic states. rev-vdW-DF2's also tested for a magnet, and the other methods have spin only where it found one. In a bond or a structure the slab's atoms are marked (s) and the layer's (l), and z is from the slab's highest atom under the layer alone. Atoms count as bonded within 1.22 times the sum of their covalent radii plus 0.1 Å, and hollows of different stacking aren't told apart. Wavenumbers are with the slab held still, so by the reduced mass the stretch of a bond to one of its atoms is too low, by up to about half where that atom is much the lighter. The layer is held still too, so the stretch of a heavy atom's bond to one of its light atoms can be several times too low. The layer's copies are spectators, and whatever the equation names is added to them. Every structure has that same count, which stay whole on the slab but are arranged anew, and its energy is taken against the layer alone, as its own search arranged it, which needn't be the lowest way. What is added can squeeze the spectators into the rest of a small cell, which can cost more than on a wide face at this coverage. Only a metal atom that is added, bare or in a complex, may bond to spectators, and not if one of its ligands is their like. Any other bond to one counts as another species, and so as another step. Whether such a layer would form, or last at a process's temperature, isn't tested here. Each reactant and product is at its lowest found, in a cell of its own with the whole layer. But MoOF4* was sought by landing the free molecule, so a lower form may lie behind a barrier. A path may pass through such a form, and the values still count from the given one.", "the_layer_alone_in_rev-vdW-DF2": {"copies_by_their_bonds": {"O to 3 Mo": 9}}, "search": "The learned potential PET-MAD began 18 scans and 40 guesses with the bonds half made, tried tops in 64 further arrangements of the spectators, and refined the lowest. DFT tried 2 of its lowest paths, and a lower one may exist. Moves between sites, of the spectators too, are taken to be faster than the step.", "known_errors": ["Against 15 barriers of small molecules on Ru, Rh, Ir and NiAl, derived from measurements (three are those of functionals that match molecular beams, one of them RPBE), the mean absolute error was 0.41 eV (46% of the mean size) in rev-vdW-DF2, 0.50 (55%) in r²SCAN+rVV10, 0.35 (39%) in optB88-vdW and 0.16 (18%) in RPBE. On average rev-vdW-DF2 put the 7 from the gas 0.56 eV (77%) too low, the 5 splittings on the surface 0.29 eV (31%) too low and the 3 recombinations 0.28 eV (22%) too high. In rev-vdW-DF2, 29 differences between them of over 0.2 eV (0.87 on average) were 58% off, and 86% had the right sign. So rev-vdW-DF2 missed our pass mark (0.2 eV and 25%, with differences under 50% off and 85% right in sign). RPBE met it. Trends between faces are barely tested. No measured case had a halogen, a precursor or a large ligand, or was on Mo or a silicide.", "In all 26 whole reactions that were checked against tabulated enthalpies (of metal halides, carbonyls and RuO₄), all four methods put the way from the gaseous precursor to the film too far uphill, by a mean 1.6 to 1.9 eV a molecule (47% to 57% of the mean size). Their spread doesn't show this error, and how it's shared among the steps is unknown.", "That check is of clean faces. Among spectators only two values were checked, water's binding among O on Ru and CO's barrier to burning among O on Rh (with 0.44 of a layer, against the measured 0.5), and the mean absolute error was 0.18 eV (20% of the mean size) in rev-vdW-DF2, 0.33 (37%) in r²SCAN+rVV10, 0.18 (21%) in optB88-vdW and 0.27 (30%) in RPBE. These are too few for a pass.", "A lower arrangement may exist. A fragment that is no step's reactant has seldom had such a start.", "Of 161 random states and tops on covered faces, a search twice as long from another seed found one lower by over 0.1 eV for 29 (18%), by 1.12 eV at most, and only a higher one for 25. It found one for 1 of the 2 that had none.", "In 14 random cases with no spin in the narrower cells, VASP's r²SCAN+rVV10 gave the saddles' heights over their two ends within 0.008 eV of this program's on average (1.0% of their mean size), and 0.04 eV at worst."], "outcome": "The top is a saddle that was converged on DFT's forces, with a negative curvature along its mode. DFT relaxations from its two sides gave the structures before and after it. Those could stop at 0.05 eV/Å, so either may be a shelf and no true minimum.", "top_above_the_reactants_eV": {"covered": {"rev-vdW-DF2": 0.04, "r²SCAN+rVV10": 0.04, "optB88-vdW": 0.04, "RPBE": 0.01, "range": "0.03 eV, of values near zero (0.00 eV without RPBE)"}, "clean": {"rev-vdW-DF2": 0.13, "r²SCAN+rVV10": 0.12, "optB88-vdW": 0.12, "RPBE": 0.1}}, "top_above_the_free_molecule_eV": {"covered": {"rev-vdW-DF2": -2.26, "r²SCAN+rVV10": -2.82, "optB88-vdW": -2.25, "RPBE": -0.44, "range": "2.38 eV, 123% of their mean size (0.57 eV without RPBE)", "signs": "agree"}, "clean": {"rev-vdW-DF2": -3.48, "r²SCAN+rVV10": -4.07, "optB88-vdW": -3.59, "RPBE": -1.91}}, "top_above_the_products_eV": {"covered": {"rev-vdW-DF2": 0.73, "r²SCAN+rVV10": 0.76, "optB88-vdW": 0.71, "RPBE": 0.67, "range": "0.09 eV, 13% of their mean size (0.05 eV without RPBE)"}, "clean": {"rev-vdW-DF2": 1.06, "r²SCAN+rVV10": 1.1, "optB88-vdW": 1.05, "RPBE": 1.03}}, "reaction_energy_eV": {"covered": {"rev-vdW-DF2": -0.68, "r²SCAN+rVV10": -0.72, "optB88-vdW": -0.67, "RPBE": -0.65, "range": "0.07 eV, 10% of their mean size (0.05 eV without RPBE)", "signs": "agree"}, "clean": {"rev-vdW-DF2": -0.93, "r²SCAN+rVV10": -0.98, "optB88-vdW": -0.93, "RPBE": -0.93}}, "rise_of_the_top_from_the_clean_face_eV": {"rev-vdW-DF2": 1.22, "r²SCAN+rVV10": 1.25, "optB88-vdW": 1.34, "RPBE": 1.47, "range": "0.25 eV, 19% of their mean size (0.12 eV without RPBE)", "signs": "agree"}, "entrance": "PET-MAD pressed the molecule through the layer onto the slab and lifted it off in several ways, and DFT relaxed only the highest point of the lowest one or two, with the height of its centre held and springs that keep its bonds from stretching far, which can raise it. A point whose layer then moved by over 0.8 Å is passed over, so the easiest way in may be lower. It lay 3.4 Å from the slab, and at 0.07 eV against the free molecule in rev-vdW-DF2. So no clear barrier over the gas was seen, but the potential may hide one further in.", "rates": {"about": "By transition-state theory, at kT/h over the highest in free energy of the top and the two sides, with no tunnelling, diffusion or count of equivalent paths. Where two fragments meet, a constant is per site, and is to be multiplied by both coverages. The adsorbate's atoms vibrate harmonically on a rigid slab, with imaginary modes and those under 50 cm⁻¹ raised to that, which understates the entropy of what is loosely bound. They leave out the layer's own vibrations and the entropy of its arrangements.", "°C": [200, 300, 400], "forward": {"rev-vdW-DF2_zero_point_change_to_the_top_eV": -0.01, "rev-vdW-DF2_prefactor_over_the_top_at_300_°C_per_s": "3.8e+12", "log10_rate_constant_per_s": {"rev-vdW-DF2": [12.2, 12.3, 12.4], "r²SCAN+rVV10": [12.3, 12.3, 12.4], "optB88-vdW": [12.3, 12.3, 12.4], "RPBE": [12.5, 12.6, 12.6], "range": [0.3, 0.3, 0.2], "range_without_RPBE": [0.1, 0.0, 0.0]}}, "backward": {"rev-vdW-DF2_zero_point_change_to_the_top_eV": -0.01, "rev-vdW-DF2_prefactor_over_the_top_at_300_°C_per_s": "2.4e+12", "log10_rate_constant_per_s": {"rev-vdW-DF2": [4.7, 6.1, 7.0], "r²SCAN+rVV10": [4.4, 5.8, 6.8], "optB88-vdW": [4.9, 6.2, 7.2], "RPBE": [5.4, 6.6, 7.5], "range": [1.0, 0.8, 0.7], "range_without_RPBE": [0.5, 0.4, 0.4]}}, "from_the_gas": {"about": "Of an ideal gas that is trapped at every collision, and then either leaves or takes this step, on 15 sites a nm². It assumes a free way to where the path begins, which may be a ready hole in the layer, so the real chance may be orders of magnitude lower.", "collisions_per_site_and_s_at_10_Pa": [5900.0, 5400.0, 4900.0], "log10_chance_per_collision_if_the_way_in_is_free": {"rev-vdW-DF2": [0.0, 0.0, 0.0], "r²SCAN+rVV10": [0.0, 0.0, 0.0], "optB88-vdW": [0.0, 0.0, 0.0], "RPBE": [-1.3, -1.9, -2.3], "range": [1.3, 1.9, 2.3], "range_without_RPBE": [0.0, 0.0, 0.0]}}}, "in_rev-vdW-DF2": {"apart": {"MoOF4*": "Mo to 4 Mo; F to 1 Mo (×3); O to 3 Mo", "MoF4*": "Mo to 4 Mo; F to 1 Mo (×4)", "O*": "O to 3 Mo"}, "along_the_path": {"before": {"eV_against_the_top_on_the_structures_mesh": -0.03, "parting_Mo1–O6_Å": 2.21, "bonded": "Mo to 4 Mo; F to 1 Mo (×3); O to 3 Mo"}, "top": {"eV_against_the_top_on_the_structures_mesh": 0.0, "parting_Mo1–O6_Å": 2.48, "bonded": "Mo to 4 Mo; F to 1 Mo (×3); O to 3 Mo"}, "after": {"eV_against_the_top_on_the_structures_mesh": -0.57, "parting_Mo1–O6_Å": 3.51, "bonded": "Mo to 4 Mo; F to 1 Mo (×3); O to 3 Mo"}}, "at_the_top": {"bonds_to_the_slab_Å": {"Mo1–Mo(s)": [2.6, 2.72, 2.93, 3.03], "F2–Mo(s)": [2.2], "F3–Mo(s)": [2.11], "F4–Mo(s)": [2.17], "O6–Mo(s)": [2.06, 2.08, 2.12]}, "own_bonds_Å": {"Mo1–F2": 2.02, "Mo1–F3": 2.05, "Mo1–F4": 2.0, "Mo1–F5": 1.87, "Mo1–O6": 2.48}, "bader_charge_e": -2.01, "bader_charges_e": {"Mo1": 1.6, "F2": -0.66, "F3": -0.65, "F4": -0.66, "F5": -0.57, "O6": -1.07}, "work_function_eV": {"the_layer_alone": 5.43, "with_it": 5.95}, "wavenumbers_cm-1": "61i 91 111 126 153 204 208 240 256 275 310 329 390 438 442 470 483 640", "to_the_nearest_spectators_Å": ["F2–O(l) 2.94", "F3–O(l) 3.28", "O6–O(l) 3.33"], "structure_Å": "Mo1 0.00 0.00 1.91; F2 -0.60 -1.93 1.86; F3 1.29 1.59 1.99; F4 1.75 -0.97 1.94; F5 -1.00 1.07 3.07; O6 -2.32 -0.13 1.05; Mo(s) 1.84 -1.09 -0.23; Mo(s) 1.04 1.49 -0.11; Mo(s) -0.96 -1.19 -0.18; Mo(s) -1.62 1.48 -0.03; Mo(s) -3.63 -1.24 -0.11; O(l) -1.50 -4.59 1.02; O(l) 4.01 3.15 1.04; O(l) -5.10 -1.96 1.05"}}, "doubts": ["Some of these results are doubtful; see the notes after them."], "notes_on_the_results": {"doubts": ["On PET-MAD 55 of 112 starts of MoOF4* on the clean face broke up, so it may split as it lands. Its state is only the lowest that stayed whole."]}, "run_times": ["a search for a fragment's layers with the learned potential PET-MAD (89 atoms): 1,288 s on 16 vCPUs (AMD EPYC).", "anneals by molecular dynamics, and relaxations with a learned potential, and not DFT (73 atoms): 126 s on one shared H100.", "relaxations with a learned potential, and not DFT (73 atoms): 1 s on one shared H100.", "rev-vdW-DF2 relaxation of a slab in our DFT code, 5 runs (73 atoms): 36 to 138 s each on 16 vCPUs (AMD EPYC, Intel Xeon).", "rev-vdW-DF2 single point on a slab in our DFT code, with a search for lower electronic states, 3 runs (73 to 79 atoms): 18 to 809 s each on 16 vCPUs (AMD EPYC, Intel Xeon).", "a search for a fragment's poses with the learned potential PET-MAD (70 atoms): 1,180 s on 16 vCPUs (AMD EPYC).", "a search for a step's saddles with the learned potential PET-MAD, 2 runs (70 to 79 atoms): 516 to 781 s each on 16 vCPUs (AMD EPYC).", "a search for a fragment's poses among spectators with the learned potential PET-MAD (79 atoms): 755 s on 16 vCPUs (Intel Xeon).", "rev-vdW-DF2 search for a saddle and its ends in our DFT code, with the learned potential PET-MAD choosing the steps (79 atoms): 718 s on 16 vCPUs (AMD EPYC).", "r²SCAN+rVV10 single point on a slab in our DFT code, with a search for lower electronic states, 2 runs (73 to 79 atoms): 95 to 405 s each on 16 vCPUs (AMD EPYC, Intel Xeon).", "optB88-vdW single point on a slab in our DFT code, with a search for lower electronic states, 2 runs (73 to 79 atoms): 36 to 59 s each on 16 vCPUs (AMD EPYC).", "RPBE single point on a slab in our DFT code, with a search for lower electronic states, 2 runs (73 to 79 atoms): 32 to 74 s each on 16 vCPUs (AMD EPYC, Intel Xeon).", "rev-vdW-DF2 force constants of an adsorbate by finite differences in our DFT code (79 atoms): 1,439 s on 16 vCPUs (Intel Xeon)."]}